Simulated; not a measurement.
{"formula": "SiSe2", "space_group": "Cmc2_1", "property": "refractive index and optical absorption", "method": {"name": "r²SCAN+rVV10 by independent particles, moved to HSE06's gap, without excitons, local fields, phonons or spin–orbit coupling", "program": "dft", "known_error": "In our tests on 54 crystals with direct gaps over 1.2 eV, it missed the refractive index measured below the gap by 3% on average, while Abbe numbers were about a quarter too high, and absorption near the edge was often only half the measured."}, "notes": ["Local fields would lower the index and the absorption most for light polarised perpendicular to its layers. In our tests on four layered semiconductors, that index less the one within the layers was 0.2 to 0.6 too high, so a large birefringence may be half the real one, and a small one many times too small or of the wrong sign.", "The onsets share the error of HSE06's gap. In our tests on 150 semiconductors to which it gave 1 to 4 eV, HSE06 missed the measured gap by 0.3 eV on average, and was up to about 1 eV too narrow in ionic ones.", "The remaining notes are on the crystal's structure and ground state.", "The gap in r²SCAN+rVV10 is typically 20 to 30% too narrow, by our tests."], "structure": {"cell": {"a": 3.558, "b": 14.283, "c": 6.019}, "sites": [["Si", "4a", 0, 0.0758, 0], ["Se", "4a", 0, 0.0744, 0.3807], ["Se", "4a", 0, 0.3329, 0.3872]], "relaxed_in": "r²SCAN+rVV10", "starting_structure": "a calculated one from the Alexandria database"}, "values": {"refractive_index_at_long_wavelengths": 2.49, "electronic_permittivity": 6.18, "refractive_index_at_589_nm": 2.64, "refractive_index_at_589_nm_by_polarisation": {"along a": 2.64, "along b": 2.62, "along c": 2.66}, "birefringence_at_long_wavelengths": 0.038, "birefringence_at_589_nm": 0.039, "abbe_number": null, "onset_of_direct_absorption_at_1_per_μm_eV": 2.56, "onset_above_band_gap_eV": 0.72, "onset_of_direct_absorption_at_10_per_μm_eV": 3.61, "direct_absorption_at_589_nm_per_μm": 0, "efficiency_of_an_ideal_solar_cell_0.5_μm_thick_by_direct_absorption_percent": 7.6}, "ground_state": {"method": "r²SCAN+rVV10", "program": "dft", "energy_above_hull_meV_per_atom": 50, "magnetic_order": "none"}, "notes_on_the_results": {"notes": ["Every transition is moved up by 0.53 eV, which makes the least direct gap 2.02 eV, as in HSE06. The band gap in HSE06 is 1.83 eV, and without phonons nothing is absorbed between the two.", "The transition across r²SCAN+rVV10's least direct gap, at Γ, is forbidden or nearly so: its Kane energy 2|p|²/m is under 0.01 eV. The first transition at that point whose mean Kane energy is 1 eV or more lies 0.95 eV higher.", "Direct absorption that is under 1 per μm, but can still matter in a thick piece, begins at the least direct gap of 2.02 eV.", "Some polarisation reaches 1 per μm at 2.44 eV, and at 3.36 eV all of them do, a spread of 0.92 eV. By axis, it is first reached at 2.44 eV along a, 3.36 eV along b and 3.01 eV along c. In between, the strongest absorption falls back to 1.5 per μm, at 3.06 eV.", "Up to 9 eV, the mean ε₂, smoothed by 0.1 eV, has peaks of 0.31 at 2.7 eV, 3.3 at 4.1 eV and 12 at 5.4 eV.", "The mean index rises by 0.1452 from 656 to 486 nm, for an Abbe number of 11.3, which doesn't count, since the crystal absorbs at or near those wavelengths.", "Sunlight (AM1.5G) offers 18.7 mA/cm² above the band gap of 1.83 eV, of which a film 500 nm thick on a mirror, with no reflection at its front, absorbs 5.5 by direct transitions. With only the radiative loss of a perfect absorber with that gap, a film's efficiency would be 7.6%.", "The remaining notes are on the crystal's structure and ground state.", "The crystal's relaxation began in space group Cm with 6 atoms in the primitive cell, and ended within 0.03 Å of the higher symmetry of space group Cmc2_1.", "The crystal lies 50 meV per atom above another structure of this formula, one built by analogy with a form of SiS₂, in space group P2_1/c.", "Another structure of this formula, a measured one (COD 2107125) in space group Ibam, whose strongest bonds, judged by their lengths, form chains, lies 35 meV per atom below the crystal."]}, "run_times": {"this_property": ["HSE06 single point with band energies (6 atoms, 135 k-points, bands at 7 k-points): 27 s on 16 vCPUs (AMD EPYC).", "r²SCAN+rVV10 single point with independent-particle optics (6 atoms, 120 k-points, 65 bands, k·p interpolation between the k-points): 42 s on 4 vCPUs (AMD EPYC).", "r²SCAN+rVV10 single point with independent-particle optics (6 atoms, 120 k-points, 1 k-point for the optics, 10 empty bands): 30 s on 4 vCPUs (AMD EPYC).", "Together these used 12 vCPU-minutes."]}}